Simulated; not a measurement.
{"formula": "LaVO4", "space_group": "P2_1/c", "property": "point defect", "of": {"defect": "V vacancy"}, "method": {"name": "r²SCAN supercell at one k-point, searched from several starting structures in PBEsol, corrected for its size, and set against HSE06's band edges", "program": "VASP 6.6.1, with our DFT code for the band edges and the permittivity, our DFT code for the search for higher spins, and pydefect 0.10.1 for the correction", "known_error": "This sort of defect wasn't checked systematically, but donors' levels deeper than 0.1 eV were 0.4 eV from measured ones on average, and anion vacancies' 0.6 eV; formation energies were 0.5 eV off for Schottky and Frenkel pairs, nearly all in halides, and a like calculation of neutral oxygen vacancies was 0.8 eV off."}, "notes": ["Charges from +3 to −5 were calculated, in a supercell of 72 atoms whose images lie 9.9 Å apart. There, at one mean-value k-point, away from Γ, VASP relaxed 73 defect structures with PBEsol, and then, with r²SCAN, the best at each charge that the defect held. A relaxation stops, often at its first step in the second functional, once it is predicted to gain under 4 meV more in the first or 8 meV in the second, and that gain is counted. One that runs out of steps may have up to 50 meV left. The size correction (after Kumagai and Oba) uses a static permittivity of 13.4 to 18.7 by axis.", "The remaining notes are on the crystal's structure and ground state.", "A real form can lie above another if it is made at high pressure or temperature. DFT can also misrank two forms, as r²SCAN puts rutile above anatase, and hcp Co above bcc.", "In our tests on thirteen oxides of pentavalent V, the gap in r²SCAN was from 13% narrower than the measured one to 30% wider, and more often wider."], "caution": "Some of these results are doubtful; see the notes after them.", "structure": {"cell": {"a": 6.724, "b": 7.29, "c": 8.4, "beta": 125.73}, "sites": [["La", "4e", 0.1756, 0.1564, 0.2781], ["V", "4e", 0.3138, 0.6649, 0.1988], ["O", "4e", 0.1116, 0.6562, 0.6141], ["O", "4e", 0.1814, 0.0016, 0.7541], ["O", "4e", 0.3424, 0.6054, 0.0181], ["O", "4e", 0.391, 0.2202, 0.1183]], "relaxed_in": "r²SCAN", "starting_structure": "a measured one from the Crystallography Open Database"}, "values": {"host_band_gap_eV": 5.15, "stable_charges": null, "transition_levels": [{"charges": "+3/+2", "above_valence_band_eV": null, "below_conduction_band_eV": null}, {"charges": "+2/+1", "above_valence_band_eV": 2.17, "below_conduction_band_eV": 2.98}, {"charges": "+1/0", "above_valence_band_eV": 2.32, "below_conduction_band_eV": 2.83}, {"charges": "0/-2", "above_valence_band_eV": 2.79, "below_conduction_band_eV": 2.37}, {"charges": "-2/-3", "above_valence_band_eV": 3.05, "below_conduction_band_eV": 2.1}, {"charges": "-3/-5", "above_valence_band_eV": 3.44, "below_conduction_band_eV": 1.71}], "formation_energy_with_fermi_level_at_valence_band_top_eV": {"+3": null, "+2": 0.09, "+1": 2.26, "0": null, "-1": 7.38, "-2": 10.14, "-3": 13.2, "-4": 17.26, "-5": 20.08}, "formation_energy_with_fermi_level_in_mid_gap_eV": null, "growth_for_these_energies": {"favours_the_defect": "most", "chemical_potentials_from_elements_at_0_K_eV": {"V": -7.7}, "in_equilibrium_with": ["O₂ gas at 1000 K and 1 bar", "solid La₂O₃ from the Materials Project"]}, "opposite_growth": {"chemical_potentials_from_elements_at_0_K_eV": {"V": -1.8}, "in_equilibrium_with": ["solid LaVO₃", "solid LaV₂O₅ (structure by analogy)"], "adds_to_formation_energy_eV": 5.9}, "unpaired_electrons": {"+3": 2, "+2": 1, "+1": 0, "0": null, "-2": 1, "-3": 0, "-5": 0}, "capture_of_a_carrier": {"charge_before": -2, "captures": "hole", "zero_phonon_line_eV": 2.77, "relaxation_energy_eV": 2.27, "mean_phonon_energy_meV": null, "huang_rhys_factor": null, "classical_barrier_to_nonradiative_capture_eV": null, "emission_peak_if_radiative_eV": null, "emission_width_at_300_K_eV": null}}, "ground_state": {"method": "r²SCAN", "program": "our DFT code", "energy_above_hull_meV_per_atom": 10, "magnetic_order": "none"}, "notes_on_the_results": {"notes": ["Aligned by the mean electrostatic potential, HSE06's valence-band top lies 0.67 eV below r²SCAN's, and its conduction-band bottom 0.58 eV above r²SCAN's, whose gap is 3.90 eV with the supercell's settings. Unless it is said below, a deep level stays put while those edges move, so its depth changes by that edge's shift.", "The level (0/−2) takes more than one electron at once, but there the charge −1 lies 0.02 eV higher, so near that a negative U isn't shown. The level (−3/−5) takes more than one electron at once (negative U), and there the charge −4 lies 0.62 eV higher.", "At a charge of −5, its 4 nearest O (at first 1.69 to 1.72 Å away) move by 0.2 to 0.6 Å outwards. At a charge of −3, one O atom nearby moves 1.5 Å, and then has 1 O at 1.47 Å, while 2 other O atoms move 0.9 to 1.2 Å away from the site. At a charge of −2, with one unpaired electron and 95% of the atoms' spin on two O, one O atom nearby moves 1.2 Å away from the site, and then has 1 V at 1.90 Å and 2 La at 2.32 to 2.36 Å, while 3 other O atoms move 0.6 to 0.9 Å, and two O have formed a bond of 1.35 Å. At a charge of 0, with one unpaired electron and 94% of the atoms' spin on three O, one O atom nearby moves 1.5 Å, into the empty site, and then has 2 O at 1.36 Å. At a charge of +1, one O atom nearby moves 1.9 Å, into the empty site, and then has 2 O at 1.45 Å, while 2 other O atoms move 1.2 to 1.4 Å, and 4 atoms have between them formed 3 O–O bonds of 1.45 Å.", "At a charge of −1 it or the atoms near it can rearrange, but the best such structure that was found seems to miss being stable by 0.02 eV (which isn't settled) where it comes nearest: one O atom nearby moves 2.5 Å, into the empty site, and then has 1 O at 1.46 Å, while 2 other O atoms move 1.3 Å, and 3 atoms have between them formed 2 O–O bonds of 1.46 Å.", "Where a closed shell's last filled and first empty orbitals lay close in energy and were at least partly localised, our DFT code relaxed it in r²SCAN both without spin and as a triplet. For the charge of +3, where they lay 0.28 eV apart, the triplet was then relaxed in VASP too, and there it lies 0.63 eV lower than the closed shell, and so takes its place. No state with opposed spins and no net moment was sought.", "At a charge of −2 the defect can capture a hole from the valence-band top, which frees 2.77 eV. The atoms then rearrange, by 15.7 amu^½ Å in mass-weighted distance, and give 2.27 eV to phonons, so the emission peaks at 0.49 eV. Of that relaxation, 0.26 eV is the correction for the cell's size, mostly for the ions' polarisation beyond it. The motion and its forces are only those within the cell. An atom moves by 1.5 Å or more, so that distance is too long if a like site lies nearer. By the forces that set off that motion, the phonons' mean energy is 25 meV, and so the Huang–Rhys factor is 90. That makes the band 0.56 eV wide at half its height in the cold, and 0.84 eV at 300 K. The two states' parabolas cross 0.03 eV up, which is the classical barrier to capture without light. Any error in HSE06's gap passes into these energies. This capture is at the level (−1/−2), 2.77 eV above the valence-band top and 2.38 eV below the conduction-band bottom. That isn't among the levels above, since the state at a charge of −1 seems to miss being stable by 0.02 eV (which isn't settled) where it comes nearest. In that state, one O atom nearby moves 2.5 Å, into the empty site, and then has 1 O at 1.46 Å, while 2 other O atoms move 1.3 Å, and 3 atoms have between them formed 2 O–O bonds of 1.46 Å. One pair of parabolas doesn't describe so long a move, so the phonons' energy, the Huang–Rhys factor and the barrier can't be trusted. By these energies so much of what the capture frees goes to phonons that it would hardly give light, so its peak and width are only for information. The hole is taken from its band's edge, though by this method it first traps itself in this crystal, by 0.49 eV, which would lower the zero-phonon line by as much. In our tests in GaN, this method's emission peaks were 0.15 to 0.9 eV too low.", "At a charge of −3 at least one starting structure didn't settle, or rearranged the whole cell, and is left out. At a charge of −3 or above, the vacancy's holes can bond the anions around it in many ways. So further starting structures brought those anions together, or moved one towards the empty site. The most promising new structures, if any, were also relaxed in r²SCAN, and count where it finds them clearly lower. A still lower one isn't ruled out. At a charge of −5 the correction for the cell's size is 2.9 eV. It takes the charge as a point, and hasn't been tested here at so high a charge, so what rests on that state is less sure than usual.", "This method gives each carrier all of its band edge's move from r²SCAN to HSE06, or none of it, though a carrier may really take a part. Carriers that several atoms near the defect share are given none, which may leave the calculated state too low at a charge of +3. So the energy at a charge of +3 turns on that, and isn't settled. That leaves the list of stable charges and the level (+3/+2) unsettled.", "A separate search, for the crystal's doping limits, found this defect lower, with a formation energy at the valence-band top of 24.98 eV at a charge of −6. So which charges are stable isn't settled, nor is any level or energy that this undercuts.", "These numbers aren't settled, and are only for information. With the Fermi level at the valence-band top, the formation energy came out at −1.01 eV at a charge of +3. Counted from the valence-band top, the runs put the level (+3/+2) at 1.10 eV.", "O₂ is taken as no richer than at 1000 K and 1 bar, and all else is at 0 K. With the Fermi level near enough to the conduction-band bottom its energy is below zero, so it would form until it had pushed the Fermi level back.", "The size correction reaches 2.9 eV, so the energy at a charge of −4 and −5 is less sure. The charge +1 is stable by only 0.07 eV, which is within this method's error, so it may not be stable at all. Its structure at a charge of +3 and +2 isn't described here, and may differ by bonds that are broken or made. Only the nearest neighbours are listed, so longer bonds may be left out. In such a compound of V, HSE06's gap may be too wide as well as too narrow, and the levels' depths err with it. The edges' error also passes into the formation energies of charged states, and of those with a shallow or localised carrier.", "At some charges this defect may be lower with a carrier that traps itself beside it, since such a trap wasn't sought at every charge. So the values that this is likeliest to change aren't given, and the others are for the structures that were found.", "The remaining notes are on the crystal's structure and ground state.", "The crystal lies 10 meV per atom above another structure of this formula, one from the Materials Project in space group I4_1/amd."]}, "run_times": {"this_property": ["Our DFT code, r²SCAN single point (24 atoms, 36 k-points): 26 s on 4 vCPUs (Intel Xeon).", "Our DFT code, HSE06 single point with band energies (24 atoms, 20 k-points, bands at 3 k-points): 2.5 min on 16 vCPUs (AMD EPYC).", "Our DFT code, r²SCAN single point with band energies (24 atoms, 60 k-points, bands at 4 k-points): 11 s on 16 vCPUs (AMD EPYC).", "Our DFT code, r²SCAN DFPT Γ-point phonons, permittivity and Born charges with their ground state (24 atoms, 36 k-points, further k-points of its own for the field's response): 1.7 min on 16 vCPUs (AMD EPYC).", "pydefect, finite-size charge corrections, 86 runs: 2 to 4 s each on 4 vCPUs, summing to 3.4 min.", "Our DFT code, r²SCAN relaxation of a supercell's atoms, to compare its spins, 2 runs (71 atoms, 1 k-point): 2.0 min (5 steps) and 26 min (spin-polarised, 22 steps) on 4 vCPUs (Intel Xeon).", "Its runs, timed or not, include those on the perfect crystal, and any on an element, but not those behind its hull of competing phases."]}}